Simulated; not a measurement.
{"formula": "Ba2NiPdN", "space_group": "P4/mmm", "property": "Bader charges", "method": {"name": "r²SCAN, with Bader's analysis of the density", "program": "our DFT code", "known_error": "In our tests on over 100 crystals, our DFT code's and VASP's mean charges of an element differed by 0.01 e in the median, and by about 0.3 e at most, in perchlorates, where our DFT code's match a calculation with all the electrons."}, "notes": ["A Bader charge is not an oxidation state: in a salt it's usually smaller, and in an alloy it also counts how the atoms share the space.", "Our own script averages the atoms' charges, and gives any maximum of the density on a bond between two like atoms of a non-metal or metalloid to those atoms.", "Electrons between the atoms, as in an electride, count as an atom's unless the density has a maximum there."], "structure": {"cell": {"a": 5.707, "c": 3.529}, "sites": [["Ba", "2e", 0, 0.5, 0.5], ["Ni", "1a", 0, 0, 0], ["Pd", "1c", 0.5, 0.5, 0], ["N", "1b", 0, 0, 0.5]], "relaxed_in": "r²SCAN", "starting_structure": "a calculated one from the Alexandria database"}, "values": {"mean_charges_e": {"Ba": 1.23, "Ni": 0.12, "Pd": -1.17, "N": -1.4}, "mean_basin_volumes_Å3": {"Ba": 25.5, "Ni": 18.2, "Pd": 31.8, "N": 13.9}}, "ground_state": {"method": "r²SCAN", "program": "our DFT code", "energy_above_hull_meV_per_atom": 52, "magnetic_order": "none"}, "run_times": {"this_property": ["Our DFT code, r²SCAN single point with Bader charges (5 atoms, 720 k-points): 16 s on 4 vCPUs (AMD EPYC)."]}}